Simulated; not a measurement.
{"formula": "C10H8CaO11Zn", "space_group": "P2/c", "property": "effective masses", "method": {"name": "r²SCAN+rVV10 without spin–orbit coupling or phonons, as the bare bands' conductivity masses, averaged over each edge's carriers at 300 K", "program": "The DFT code and BoltzTraP2 26.3.1", "known_error": "We have no test on bands as narrow as its holes', whose masses depend strongly on the functional, and whose real carriers often hop as small polarons, while in our tests the electrons' masses of 12 semiconductors were 8% off HSE06's."}, "notes": ["A carrier's mass is the harmonic mean over directions.", "The distance to the next band is the least at one k-point, among the states within 0.1 eV of the edge.", "A density-of-states mass gives the effective density of states at 300 K, and can lie under the conductivity mass where a band isn't parabolic.", "Values are capped at 50 mₑ. A heavier mass is only rough, and the interpolation's noise can make it far too light.", "Coordinates of k are in the reciprocal axes of the conventional cell.", "The remaining notes are on the crystal's structure and ground state.", "The gap in r²SCAN+rVV10 is typically 20 to 30% too narrow, by our tests."], "structure": {"cell": {"a": 6.054, "b": 9.637, "c": 11.34, "beta": 115.59}, "sites": [["Ca", "2e", 0, 0.0126, 0.25], ["Zn", "2f", 0.5, 0.2595, 0.25], ["H", "4g", 0.258, 0.3953, 0.9046], ["H", "4g", 0.3609, 0.3794, 0.7132], ["H", "4g", 0.4638, 0.1545, 0.8363], ["H", "4g", 0.4502, 0.0091, 0.6025], ["C", "4g", 0.0354, 0.3556, 0.0059], ["C", "4g", 0.0838, 0.2021, 0.0073], ["C", "4g", 0.1107, 0.4166, 0.4405], ["C", "4g", 0.1433, 0.4401, 0.9463], ["C", "4g", 0.2337, 0.3304, 0.3777], ["O", "2f", 0.5, 0.6822, 0.25], ["O", "4g", 0.0282, 0.1377, 0.5955], ["O", "4g", 0.2173, 0.2013, 0.3787], ["O", "4g", 0.2497, 0.1487, 0.1122], ["O", "4g", 0.3517, 0.3947, 0.3247], ["O", "4g", 0.4081, 0.07, 0.8615]], "relaxed_in": "r²SCAN+rVV10", "starting_structure": "a measured one from the Crystallography Open Database"}, "values": {"electron_mass_mₑ": 2.8, "electron_masses_by_direction_mₑ": {"at 15° from [10−1]": 1.3, "at 21° from [101]": 3.1, "along b": "over 50"}, "electron_density_of_states_mass_mₑ": 3.6, "effective_density_of_conduction_states_at_300_K_per_cm3": 1.7e+20, "conduction_bottom_at": "zone-boundary point k = (0.5, 0, 0)", "distance_to_the_next_conduction_band_eV": 0.12, "hole_mass_mₑ": 7.9, "hole_masses_by_direction_mₑ": {"at 20° from [101]": 3.7, "along b": 18, "at 17° from [10−1]": 19}, "hole_density_of_states_mass_mₑ": 6.1, "effective_density_of_valence_states_at_300_K_per_cm3": 3.7e+20, "valence_top_at": "Γ", "distance_to_the_next_valence_band_eV": 0.01}, "ground_state": {"method": "r²SCAN+rVV10", "program": "dft", "energy_above_hull_meV_per_atom": 121, "magnetic_order": "none"}, "notes_on_the_results": {"notes": ["Electrons, whose edge lies at the zone-boundary point k = (0.5, 0, 0): 1.32 mₑ at 15° from [10−1], 3.14 at 21° from [101] and 110 along b, with a harmonic mean of 2.77. Their density-of-states mass, with all bands and valleys, is 3.58 mₑ. At the edge's own wavevector, the next band lies 0.36 eV higher. Among the states within 0.1 eV of the edge, that vertical distance falls to about 0.12 eV."]}, "run_times": {"this_property": ["r²SCAN+rVV10 single point with band energies, 6 runs (62 atoms, 16 k-points): from 16 s (bands at 19 k-points) to 1.9 min (bands at 320 k-points) on 16 vCPUs (AMD EPYC), summing to 6.0 min.", "BoltzTraP2, band interpolation and Boltzmann transport (62 atoms, 7 bands, 488 irreducible k-points): 20 s on 4 vCPUs (Intel Xeon).", "Together these used 97 vCPU-minutes."]}}